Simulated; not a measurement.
{"formula": "Ba5SrO6", "space_group": "C2/m", "property": "barrier to an ion's migration", "of": {"ion": "Ba", "charge": 2, "mechanism": "vacancy", "path": "the easiest"}, "method": {"name": "HSE06 in a supercell, on paths from nudged elastic bands in the learned potential PET-MAD", "program": "The DFT code, with UPET 0.3.1 and ASE 3.30 for the paths", "known_error": "In our tests on 21 barriers of charged defects in insulators, nearly all of them vacancies, HSE06 missed the measured one by 0.16 eV on average and was too low in 17, where r²SCAN missed by 0.13 eV."}, "notes": ["The barrier is the least energy, above the lowest form of one isolated vacancy, at which the hops that were found join into an endless path. The energy to make the vacancy, its binding to other defects, and zero-point motion are left out.", "The supercell has 60 atoms and repeats every 11.0 Å, with the crystal's lattice held. The vacancy is made by removing Ba²⁺, against a uniform background charge, so no polaron goes with it. The lattice is r²SCAN's, and HSE06's own could give another barrier. The potential has no notion of charge, so its own energies may be those of another charge.", "The potential's own figures and the size corrections come from structures that the learned potential PET-MAD relaxed and DFT didn't. The potential was trained on r²SCAN, and has no notion of charge.", "Each energy has its own size correction, for the strain between the defect and its periodic copies, which the potential finds in a cell of 300 atoms. By a sum over point charges, the charge's interaction with its copies makes the barrier too high by about 0.6 eV divided by the static permittivity, which wasn't calculated.", "HSE06 samples the supercell's whole zone with one special k-point.", "The limiting hop is that of DFT's path, and needn't be the one that sets the potential's own barrier.", "An element's sites are numbered in the order in which the structure lists them.", "The search follows a limited number of forms and hops, and can miss a lower path.", "Fixed settings of the search for hops, unless a run says otherwise: BFGS relaxes the defect's forms to 0.015 eV/Å or for 150 steps, whichever comes first. Each hop is first relaxed halfway along, in up to 5 of the roomiest ways past the atoms in between. Only hops that may bear on a barrier, and a few more, get a band, by one of those ways. Another way gets one only if its middle lies below that band's top, so a lower way can be missed. A band starts with 5 to 9 images between its ends, and has springs of 1 eV/Å² and the improved tangent. FIRE moves it to 0.3 eV/Å or for 25 steps, and then, with its top image climbing and looser limits for the others, to 0.04 eV/Å or for 80 steps. A band that passes a resting place is split there. A top image that hasn't settled is then moved on its own, by BFGS. A hop is given up if its ends relax to other places, if over 0.12 eV/Å is left on its top image, or if an atom jumps over 2.2 Å between images. In a larger cell BFGS relaxes each form and saddle to 0.01 eV/Å or for 110 steps, with a saddle kept from moving along its unstable mode, or along its band if none is found. It counts as lost there if its fastest atom's distance to one of its 4 nearest neighbours changes by over 0.3 Å. Any band still running 120 minutes into the search is stopped, and so is any relaxation at 180 minutes.", "Fixed settings of the denser bands in PET-MAD: up to 12 hops that still have no saddle, and may decide the easiest path or the barrier that was asked for, get such bands from two starts, and keep the lower. Those have 7 to 35 images between their ends, whatever number the run has set, and springs of 5 eV/Å². FIRE moves them whole for up to 250 steps, and only then do their top images climb, by BFGS. They are given up 220 minutes into the search, and in this potential the search's other two limits on time are 180 minutes longer than usual.", "Fixed settings of DFT's correction of a hop: it takes up to 10 quasi-Newton steps, which start from the potential's force constants and move no atom over 0.2 Å. They end once the next is predicted to change the energy by under 0.02 eV, or 0.06 after the last that is allowed, and that change is added. A saddle whose first forces reach 0.15 eV/Å (rms) is also tested by a step off it, if any step is left. HSE06 takes its own such steps after the semilocal functional's, from that one's geometry and force constants wherever it has settled the cell.", "The remaining notes are on the crystal's structure and ground state.", "The gap in r²SCAN is typically 20 to 30% too narrow, by our tests."], "structure": {"cell": {"a": 6.717, "b": 11.636, "c": 6.706, "beta": 109.49}, "sites": [["Ba", "2a", 0, 0, 0], ["Ba", "4g", 0, 0.3355, 0], ["Ba", "4h", 0, 0.1672, 0.5], ["Sr", "2d", 0, 0.5, 0.5], ["O", "4i", 0.2611, 0, 0.7452], ["O", "8j", 0.2415, 0.3398, 0.7439]], "relaxed_in": "r²SCAN", "starting_structure": "a calculated one from the Alexandria database"}, "values": {"barrier_eV": 1.26, "path_crosses_the_crystal": "along c", "hops_calculated_in_DFT": [{"between": "Ba2 and Ba2", "length_Å": 3.83, "direction": "along b", "saddle_above_the_lowest_form_eV": 0.94}, {"between": "Ba2 and Ba3", "length_Å": 3.88, "direction": "in the bc plane", "saddle_above_the_lowest_form_eV": 1.26}, {"between": "Ba1 and Ba2", "length_Å": 3.87, "direction": "in the ab plane", "saddle_above_the_lowest_form_eV": 1.28}, {"between": "Ba3 and Ba3", "length_Å": 3.87, "direction": "in the ab plane", "saddle_above_the_lowest_form_eV": 1.31}, {"between": "Ba2 and Ba3", "length_Å": 3.87, "direction": "along [101]", "saddle_above_the_lowest_form_eV": 1.37}, {"between": "Ba1 and Ba3", "length_Å": 3.88, "direction": "in the bc plane", "saddle_above_the_lowest_form_eV": 1.39}, {"between": "Ba1 and Ba2", "length_Å": 3.9, "direction": "along b", "saddle_above_the_lowest_form_eV": 1.42}, {"between": "Ba2 and Ba2", "length_Å": 3.9, "direction": "in the ab plane", "saddle_above_the_lowest_form_eV": 1.45}], "energy_above_the_lowest_form_eV": {"Ba2": 0.0, "Ba1": 0.0}, "neighbours_of_the_moving_ion": {"at_the_limiting_saddle": "3 O at 2.40 to 2.71 Å, 1 more O at 2.83 Å and 1 Sr at 3.27 Å", "nearest_other_atom_there": "Ba at 3.23 Å", "nearest_O_there_had_they_not_moved": "1.96 to 2.80 Å", "nearest_O_when_it_is_on_its_lattice_site": "6 at 2.76 Å"}, "size_correction_in_the_barrier_eV": 0.06, "by_the_learned_potential_alone": {"barrier_eV": 1.26, "energies_along_the_limiting_hop_without_size_correction_eV": [0.03, 0.23, 0.7, 1.14, 1.29, 1.2, 0.83, 0.42, 0.21], "limiting_hop_bows_by_Å": 0.5}}, "ground_state": {"method": "r²SCAN", "program": "dft", "energy_above_hull_meV_per_atom": 13, "magnetic_order": "none"}, "notes_on_the_results": {"notes": ["As the potential relaxes it, without DFT, the vacancy is lowest at Ba2. It is 0.01 eV higher at Ba1 and 0.19 eV higher at Ba3.", "For the lowest vacancy and the other form, DFT's energy is that of a structure which the potential relaxed and DFT didn't, since DFT's forces on it were already small.", "For comparison, r²SCAN by the DFT code puts the limiting saddle 1.34 eV above the same form of the vacancy, with the same correction for the cell's size, where HSE06 has 1.26. r²SCAN's forces were already small for the vacancy, which it left as the potential had relaxed it.", "On the vacancy as the potential had relaxed it, HSE06 found forces of 0.05 eV/Å (rms), for which the change from relaxing, under 0.02 eV, was only estimated. On the saddle as r²SCAN had relaxed it, HSE06 found forces of 0.05 eV/Å (rms), for which the change from relaxing, under 0.02 eV, was only estimated.", "Of 12 candidate hops, the potential has a finished band for 9. The search dropped 3 of the 12 beforehand, for lying over about 5 eV halfway or for sliding to another resting place. With no correction for the cell's size, it has the limiting hop's top at 1.29 eV. The lowest hop that this calculation left to the potential is one from Ba3 to Ba3, of 3.89 Å along b, with its top at 1.53 eV.", "HSE06's barrier was sought only for the easiest path. In the semilocal functional, the easiest path takes 1.32 eV, and joining hops into one network in all three directions takes 1.38 eV, by a calculation that rests partly on structures which only the potential relaxed.", "In the supercell the potential has 1.19 eV for the saddle that limits its own easiest path, and on the same structures, with no atom moved, a second potential, PET-OMat, has 1.38 eV."]}, "run_times": {"this_property": ["HSE06 single point, 11 runs: from 15 s (12 atoms, 3×3×3 k-mesh) to 2.3 min (59 atoms, 1 k-point, charged cell) on 16 vCPUs, summing to 11 min.", "r²SCAN single point (12 atoms, 3×3×3 k-mesh): 3 s on 4 vCPUs (AMD EPYC 9R45).", "The learned potential PET-MAD, relaxations and nudged elastic bands for a vacancy's hops, then single points of the smaller cell in PET-OMat (59 atoms, at least 9 paths, minima and saddles relaxed again with 299 atoms): 5.2 min on 16 vCPUs (AMD EPYC).", "The learned potential PET-MAD, finite-difference Hessian to precondition DFT's steps, 10 runs (59 atoms): 38 to 51 s each on 4 vCPUs (AMD EPYC), summing to 7.2 min.", "r²SCAN single point, 18 runs (59 atoms, 1 k-point, charged cell): 12 to 58 s each on 4 vCPUs, summing to 8.9 min.", "Together these used 5.5 vCPU-hours."]}}